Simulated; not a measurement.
{"title": "Si dissolved in Nb₄N₃", "series": ["Guests in Nb₄N₃, between the sites", "Guests in Nb₄N₃, on the N site", "Guests in Nb₄N₃, on the Nb site", "Si in conducting nitrides, between the sites", "Si in conducting nitrides, on a metal's site", "Si in conducting nitrides, on a non-metal's site"], "method": "Plane-wave PAW DFT in our DFT code, in a neutral periodic cell of the ideal crystal, of fixed size, at 0 K, with no zero-point energy or spin–orbit coupling. The learned potentials PET-MAD-S 1.6 and PET-OMat-S 1.0 proposed starting structures, and give none of the values. r²SCAN relaxed them with quicker settings: a 2×2×2 k-mesh, a smearing of 0.2 eV, coarser grids, larger cores for a host's late metals, and plane waves that fade out around 390 eV. r²SCAN's energies are single points at those structures, on a 6×6×6 mesh (interpolated from a coarser one) with that cutoff at 510 eV and a search for lower electronic and magnetic states, and are extrapolated from a smearing of 0.1 eV to none. PBEsol, RPBE and optB86b-vdW gave single points on the coarse mesh, with spin only where r²SCAN has moments and with those structures stretched to each one's own lattice, and take r²SCAN's correction for the mesh.", "definitions": "A solution energy is that of putting one guest atom in the crystal, and is positive where that costs energy. The guest comes from diamond-cubic Si. A removed host atom goes to a reservoir at either of two limits. Each is where the host meets that pure element (body-centred cubic Nb; N₂ gas) or, if that comes first, where the other element's vacancies cost nothing. Each method has its own limits, which are named as in r²SCAN. These are outer bounds, which ignore antisites, the host's other compounds and any that the guest would form. A relaxation volume is by how much the defect would swell the crystal at a fixed shape (which the bulk modulus also assumes), from the cell's pressure. The strain energy is roughly what that swelling would take off the solution energy, and hasn't been taken off. A route's highest saddle includes the making of any vacancy, and so is its activation energy in equilibrium, along its easiest direction. Routes and sites that aren't listed aren't compared, and may be lower.", "known_errors": "These solution energies haven't been checked against measurements. Interstitials' barriers in compounds haven't been checked against measurements. In compounds, activation energies were on average 51% off the measured ones, and 9 of 10 were too high. That misses our mark for the values. In tests, a final mesh 1.6 times as dense moved 9 solution energies by 0.03 eV on average (0.9% of their size, and 0.06 eV at most). Cells of twice the size moved 15 solution energies by 0.05 eV on average (1.4% of their size, and 0.19 eV at most). VASP in our DFT code's place moved 9 solution energies by 0.01 eV on average (0.3% of their size, and 0.03 eV at most).", "doubts": ["Some of these results are doubtful; see the notes after them."], "host": {"name": "Nb₄N₃", "structure": "Nb₄N₃ type, which is rock salt with ordered vacancies on a quarter of the nitrogen sites", "space_group": "I4/mmm (139)", "r²SCAN lattice constants, Å": [4.396, 4.396, 8.615], "r²SCAN bulk modulus, GPa": 299, "supercell": "112 sites, at least 12.31 Å from their images", "formation energy, eV per atom": {"r²SCAN": -1.13, "PBEsol": -1.17, "RPBE": -0.84, "optB86b-vdW": -1.16}, "r²SCAN mean Bader charges, e": {"Nb": 1.36, "N": -1.82}, "r²SCAN chemical potentials, in eV from the pure elements'": {"Nb-rich (where N vacancies cost nothing)": {"Nb": -0.1, "N": -2.51}, "N-rich (where Nb vacancies cost nothing)": {"Nb": -1.73, "N": -0.34}}}, "sites": {"on the Nb site": {"solution energy, eV": {"against pure Nb": {"r²SCAN": 3.12, "PBEsol": 2.88, "RPBE": 2.9, "optB86b-vdW": 2.98}, "Nb-rich (where N vacancies cost nothing)": {"r²SCAN": 3.03, "PBEsol": 2.87, "RPBE": 2.83, "optB86b-vdW": 2.97}, "N-rich (where Nb vacancies cost nothing)": {"r²SCAN": 1.4, "PBEsol": 0.83, "RPBE": 1.45, "optB86b-vdW": 0.95}}, "agreement": "r²SCAN, PBEsol, RPBE and optB86b-vdW put its value against pure Nb from 2.88 to 3.12 eV, a spread of 8% of r²SCAN's value.", "in r²SCAN": {"guest's nearest atoms' distances, Å": {"N": [1.92, 1.92, 1.92, 1.92, 1.92]}, "guest's Bader charge, e": 2.71, "guest's Bader volume, Å³": 5.2, "guest's moment, μB": 0.0, "relaxation volume, Å³": -4.3, "those distances in the perfect crystal, Å": {"N": [2.2, 2.2, 2.2, 2.2, 2.23]}, "guest's distance from the site, Å": 0.17, "largest move of a host atom, Å": 0.28, "strain energy of the fixed cell, eV": 0.01, "atoms around the guest (x y z from it, Å)": "N -1.91 0.00 -0.10; N 0.00 1.91 -0.10; N 1.91 0.00 -0.10; N 0.00 -1.91 -0.10; N 0.00 0.00 1.92; Nb 0.00 2.22 2.06; Nb -2.22 0.00 2.06; Nb 0.00 -2.22 2.06; Nb 2.22 0.00 2.06; Nb 2.20 2.20 -0.02; Nb -2.20 2.20 -0.02; Nb 2.20 -2.20 -0.02; Nb -2.20 -2.20 -0.02; Nb -2.22 0.00 -2.27; Nb 0.00 2.22 -2.27; Nb 2.22 0.00 -2.27; Nb 0.00 -2.22 -2.27", "each Wyckoff site's energy over the lowest, with the quicker settings, eV": [["4c", 0.21], ["4e", 0.0]]}}, "on the N site": {"solution energy, eV": {"against pure N": {"r²SCAN": 5.44, "PBEsol": 5.44, "RPBE": 4.58, "optB86b-vdW": 5.43}, "Nb-rich (where N vacancies cost nothing)": {"r²SCAN": 2.93, "PBEsol": 2.73, "RPBE": 2.73, "optB86b-vdW": 2.75}, "N-rich (where Nb vacancies cost nothing)": {"r²SCAN": 5.1, "PBEsol": 5.44, "RPBE": 4.56, "optB86b-vdW": 5.43}}, "agreement": "r²SCAN, PBEsol, RPBE and optB86b-vdW put its value against pure N from 4.58 to 5.44 eV, a spread of 16% of r²SCAN's value.", "in r²SCAN": {"guest's nearest atoms' distances, Å": {"Nb": [2.38, 2.38, 2.38, 2.38, 2.38, 2.38]}, "guest's Bader charge, e": -1.16, "guest's Bader volume, Å³": 15.5, "guest's moment, μB": 0.0, "relaxation volume, Å³": 12.5, "those distances in the perfect crystal, Å": {"Nb": [2.2, 2.2, 2.2, 2.2, 2.23, 2.23]}, "guest's distance from the site, Å": 0.0, "largest move of a host atom, Å": 0.18, "strain energy of the fixed cell, eV": 0.11, "atoms around the guest (x y z from it, Å)": "Nb 0.00 2.38 0.00; Nb 0.00 -2.38 0.00; Nb -2.38 0.00 0.00; Nb 2.38 0.00 0.00; Nb 0.00 0.00 2.38; Nb 0.00 0.00 -2.38; N -2.22 0.00 -2.18; N 0.00 2.22 -2.18; N 0.00 2.22 2.18; N 2.22 0.00 -2.18; N -2.22 0.00 2.18; N 0.00 -2.22 -2.18; N 0.00 -2.22 2.18; N 2.22 0.00 2.18", "each Wyckoff site's energy over the lowest, with the quicker settings, eV": [["2a", 0.0], ["4d", 0.65]]}}, "added, as an interstitial": {"solution energy, eV": {"r²SCAN": 3.23, "PBEsol": 2.84, "RPBE": 2.94, "optB86b-vdW": 2.89}, "agreement": "r²SCAN, PBEsol, RPBE and optB86b-vdW put it from 2.84 to 3.23 eV, a spread of 12% of r²SCAN's value.", "in r²SCAN": {"form": "The guest lies off the sites, 2.08 Å from the nearest.", "guest's nearest atoms' distances, Å": {"Nb": [2.34, 2.34, 2.39, 2.39, 2.39, 2.39]}, "guest's Bader charge, e": -0.8, "guest's Bader volume, Å³": 14.2, "guest's moment, μB": 0.0, "relaxation volume, Å³": 13.3, "atoms around the guest (x y z from it, Å)": "Nb -0.01 -0.02 -2.34; Nb 0.00 0.01 2.34; Nb 0.00 2.39 0.00; Nb 0.00 -2.39 0.00; Nb 2.39 0.00 0.00; Nb -2.39 0.00 0.00; N 0.00 2.22 -2.18; N 2.23 0.00 2.17; N 2.22 0.00 -2.18; N -2.23 0.00 2.17; N 0.00 -2.22 2.18; N 0.00 2.23 2.17; N -2.23 0.00 -2.17; N 0.00 -2.23 -2.17; N 2.21 2.21 0.00; N -2.21 2.21 0.00; N 2.21 -2.22 0.00; N -2.22 -2.22 0.00", "strain energy of the fixed cell, eV": 0.12}}}, "compared": {"Nb-rich (where N vacancies cost nothing)": {"lowest of these sites": {"r²SCAN": "N site", "PBEsol": "N site", "RPBE": "N site", "optB86b-vdW": "N site"}, "each route's highest saddle over the guest on its lowest site, eV": {"as an interstitial": {"r²SCAN": 3.6, "PBEsol": 3.77, "RPBE": 3.53, "optB86b-vdW": 3.68}, "by Nb vacancies": {"r²SCAN": 4.31, "PBEsol": 5.13, "RPBE": 3.88, "optB86b-vdW": 4.98}}, "lowest of these routes": {"r²SCAN": "as an interstitial", "PBEsol": "as an interstitial", "RPBE": "as an interstitial", "optB86b-vdW": "as an interstitial"}}, "N-rich (where Nb vacancies cost nothing)": {"lowest of these sites": {"r²SCAN": "Nb site", "PBEsol": "Nb site", "RPBE": "Nb site", "optB86b-vdW": "Nb site"}, "each route's highest saddle over the guest on its lowest site, or in a pair with a vacancy where that lies lower, eV": {"as an interstitial": {"r²SCAN": 5.73, "PBEsol": 6.1, "RPBE": 5.5, "optB86b-vdW": 6.07}, "by Nb vacancies": {"r²SCAN": 3.18, "PBEsol": 3.38, "RPBE": 3.1, "optB86b-vdW": 3.36}}, "such a pair's depth under the lowest site, with its vacancy paid for and with no clusters, eV": {"on Nb sites": {"r²SCAN": 0.6, "PBEsol": 0.42, "RPBE": 0.69, "optB86b-vdW": 0.6}}, "lowest of these routes": {"r²SCAN": "by Nb vacancies", "PBEsol": "by Nb vacancies", "RPBE": "by Nb vacancies", "optB86b-vdW": "by Nb vacancies"}}}, "notes_on_the_results": {"doubts": ["The route by Nb vacancies has doubts, which its own record lists."]}, "run_times": ["r²SCAN relaxation of the perfect supercell, in our DFT code (112 atoms): 61 s on 16 vCPUs (AMD EPYC).", "r²SCAN single points at the full cutoff, on the fine mesh with a search for lower electronic states, and on the coarse mesh, in our DFT code, 3 runs (112 atoms): 877 to 5,587 s each on 16 vCPUs (AMD EPYC, Intel Xeon).", "single points in PBEsol, RPBE, optB86b-vdW, in our DFT code, 3 runs (112 atoms): 143 to 214 s each on 8 vCPUs (AMD EPYC).", "relaxations of a reference crystal or molecule in each functional, in our DFT code, 8 runs (1 to 8 atoms): 6 to 106 s each on 8 vCPUs (AMD EPYC).", "a search for single sites' forms with the learned potential PET-OMat-S 1.0, which only proposes structures, 2 runs (112 atoms): 158 to 201 s each on 4 vCPUs (AMD EPYC).", "r²SCAN relaxations of one site, in our DFT code, 2 runs (112 atoms): 305 to 619 s each on 8 vCPUs (Intel Xeon).", "a search for forms and paths with the learned potential PET-OMat-S 1.0, which only proposes structures, 2 runs (113 atoms): 1,993 to 2,246 s each on 8 vCPUs (AMD EPYC, Intel Xeon).", "a stretch of the search for the lowest path, which is many r²SCAN relaxations and elastic bands, in our DFT code, 6 runs (113 atoms): 2,753 to 5,946 s each on 16 vCPUs (AMD EPYC, Intel Xeon).", "a stretch of the search for the lowest path, which is many r²SCAN relaxations and elastic bands, in our DFT code, 3 runs (113 atoms): 241 to 499 s each on one H100.", "a search for forms and paths with the learned potential PET-MAD-S 1.6, which only proposes structures (113 atoms): 1,763 s on 8 vCPUs (Intel Xeon).", "r²SCAN single points at the full cutoff, on the fine mesh with a search for lower electronic states, and on the coarse mesh, in our DFT code, 5 runs (113 atoms): 44 to 48 s each on one H100.", "single points in PBEsol, RPBE, optB86b-vdW, in our DFT code (113 atoms): 29 s on one H100.", "single points in HSE06, in our DFT code (113 atoms): 45 s on one H100."]}